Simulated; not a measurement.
{"formula": "Hf3Ru4Sb", "space_group": "R-3m", "property": "Mössbauer parameters", "of": {"nucleus": "121Sb"}, "method": {"name": "r²SCAN", "program": "dft", "known_error": "In our tests its isomer shifts missed 16 measured ones by 0.5 mm/s on average, and its quadrupole couplings missed 83 measured ones of various elements, three of them Sb's, by 10% in the median."}, "notes": ["The parameters are for atoms at rest. Velocities are for the γ ray of 37.13 keV. The coupling is eQVzz, for the ground level's tabulated quadrupole moment Q of −543 mb (Stone, IAEA, INDC(NDS)-0833, 2021).", "The hyperfine field rests on the calculated magnetic order, leaves out its orbital and dipolar parts, and isn't given as a value. At Sb in Pd₂MnSb it was 15% too large (Phys. Rev. C 13, OSTI 7362589).", "The isomer shift is against InSb, from the density at the nucleus by a straight line that is fitted to the measured shifts of 16 sites. In our tests that line put InSb itself at +0.47 mm/s, and not at zero. How well it ranks similar crystals hasn't been tested.", "Spin–orbit coupling is left out, which can move the gradients at and beside Hf and Sb. In our tests it moved some heavy elements' by next to nothing, and Bi's in Bi₂Se₃ by over half.", "The gradients are those of the magnetic state, whose order, uneven filling of the orbitals or slight distortion can give a site a gradient or an asymmetry that the structure's symmetry forbids.", "The remaining notes are on the crystal's structure and ground state.", "The magnetic orders were compared without spin–orbit coupling, which is strong on Ru, and can change which is lowest."], "caution": "The crystal's structure or ground state is in some doubt; see the notes after the results.", "structure": {"cell": {"a": 4.548, "c": 22.47}, "sites": [["Hf", "3a", 0, 0, 0], ["Hf", "6c", 0, 0, 0.2487], ["Ru", "6c", 0, 0, 0.1225], ["Ru", "6c", 0, 0, 0.3737], ["Sb", "3b", 0, 0, 0.5]], "relaxed_in": "r²SCAN", "starting_structure": "a guess, made by putting other elements into another crystal's structure, and relaxing or resizing it with learned potentials"}, "values": {"sites": {"Sb": {"isomer_shift_mm_per_s": 3.2, "quadrupole_coupling_mm_per_s": 0.38, "Vzz_1e21_V_per_m2": -0.86, "asymmetry": 0, "Vzz_axis": "along c (towards a neighbouring Ru)", "contact_hyperfine_field_T": null}}}, "ground_state": {"method": "r²SCAN", "program": "dft", "energy_above_hull_meV_per_atom": 37, "magnetic_order": "ferromagnetic"}, "notes_on_the_results": {"notes": ["At Sb the calculation gives a contact hyperfine field of +12.7 T, counted as positive along the crystal's net spin moment.", "By Löwdin's projections, Sb's valence shell holds 1.42 s and 3.39 p electrons, of which the p orbital along the axis of Vzz holds 1.13 electrons, and the two across it 1.13 each on average. These counts move charge from anions to cations, so they compare only between sites with like neighbours, and to about 0.03 electron. In our tests an imbalance of under 0.2 electron followed the gradient poorly. In a few test crystals an s electron was worth about −19 mm/s of shift, and a p electron +1.", "The remaining notes are on the crystal's structure and ground state.", "DFT often gives a metal weak moments that the real one lacks, so this one's may not be real."]}, "run_times": {"this_property": ["r²SCAN single point with electric field gradients, 2 runs (8 atoms, spin-polarised): 41 s (1,372 k-points) and 62 s (2,916 k-points) on 16 vCPUs (AMD EPYC).", "r²SCAN single point (8 atoms, 864 k-points, spin-polarised): 42 s on 16 vCPUs (AMD EPYC).", "Together these used 39 vCPU-minutes."]}}